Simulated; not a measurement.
{"series": "Ti in the voids of amorphous mononitrides", "what_changes": "the metal", "about": "These values are gathered from the members' own records, and the series may have further members that aren't given here. A pair of members is compared in the methods that have both. The methods disagree on it if two put it in opposite orders, each by more than any stated margin, and it's otherwise too close to tell if one is within that margin. Signs are counted likewise. A percentage is null where the mean size is within the margin. Agreement between methods doesn't show that they're right.", "quantities": [{"quantity": "the mean solution energy of an extra atom that was put into a void, against its element, in eV", "methods_and_checks": ["Plane-wave PAW DFT, on paths that a learned potential proposed, in cells of 100 to 120 atoms that learned potentials quenched. The other methods are single points on them, and PBEsol's and RPBE's are scaled to their own volumes. This missed its check. It rests on three loose measurements of Cu's activation energy, with a mark of 25% on average. The last probably includes the energy of solution, and our mean top over the element is 58% under it. We found no value that we could use for amorphous Ta–N, Ta–Si–N, Ti–Si–N, W–N or a carbide. In 32 scored cases in metallic glasses the same barrier was on average 53% off, and too low in all. So these single hops' barriers and rates shouldn't be taken for those of long-range diffusion. No solution energy was checked. Sites differ, so in nitrides and carbides a case's mean solution energy has a standard error of about 0.24 eV (34% of its typical size), and its mean barrier one of 0.23 eV (18%). In other hosts those are 0.16 eV (26%) and 0.18 eV (16%)."], "members": [{"member": "amorphous TiN", "r²SCAN": -0.95, "PBEsol": -1.3, "RPBE": -0.75}, {"member": "amorphous VN"}, {"member": "amorphous NbN", "note": "Its record has doubts on 2 of 6 places.", "PBEsol": -1.71, "RPBE": -1.09}, {"member": "amorphous MoN", "PBEsol": -2.41, "RPBE": -1.74}, {"member": "amorphous TaN", "r²SCAN": -1.16, "PBEsol": -1.58, "RPBE": -0.86}, {"member": "amorphous WN", "r²SCAN": -2.34, "PBEsol": -2.62, "RPBE": -1.93}]}, {"quantity": "the mean barrier of the lowest single hop that was found from where it came to rest, in eV", "methods_and_checks": ["Plane-wave PAW DFT, on paths that a learned potential proposed, in cells of 100 to 120 atoms that learned potentials quenched. The other methods are single points on them, and PBEsol's and RPBE's are scaled to their own volumes. This missed its check. It rests on three loose measurements of Cu's activation energy, with a mark of 25% on average. The last probably includes the energy of solution, and our mean top over the element is 58% under it. We found no value that we could use for amorphous Ta–N, Ta–Si–N, Ti–Si–N, W–N or a carbide. In 32 scored cases in metallic glasses the same barrier was on average 53% off, and too low in all. So these single hops' barriers and rates shouldn't be taken for those of long-range diffusion. No solution energy was checked. Sites differ, so in nitrides and carbides a case's mean solution energy has a standard error of about 0.24 eV (34% of its typical size), and its mean barrier one of 0.23 eV (18%). In other hosts those are 0.16 eV (26%) and 0.18 eV (16%)."], "members": [{"member": "amorphous TiN", "r²SCAN": 1.92, "PBEsol": 1.75, "RPBE": 1.74}, {"member": "amorphous VN"}, {"member": "amorphous NbN", "note": "Its record has doubts on 2 of 6 places.", "r²SCAN": 1.46, "PBEsol": 1.48, "RPBE": 1.32}, {"member": "amorphous MoN", "r²SCAN": 1.45, "PBEsol": 1.46, "RPBE": 1.33}, {"member": "amorphous TaN", "r²SCAN": 1.78, "PBEsol": 1.74, "RPBE": 1.6}, {"member": "amorphous WN", "r²SCAN": 1.48, "PBEsol": 1.54, "RPBE": 1.35}]}, {"quantity": "the mean energy at that hop's top, against the guest's element, in eV", "methods_and_checks": ["Plane-wave PAW DFT, on paths that a learned potential proposed, in cells of 100 to 120 atoms that learned potentials quenched. The other methods are single points on them, and PBEsol's and RPBE's are scaled to their own volumes. This missed its check. It rests on three loose measurements of Cu's activation energy, with a mark of 25% on average. The last probably includes the energy of solution, and our mean top over the element is 58% under it. We found no value that we could use for amorphous Ta–N, Ta–Si–N, Ti–Si–N, W–N or a carbide. In 32 scored cases in metallic glasses the same barrier was on average 53% off, and too low in all. So these single hops' barriers and rates shouldn't be taken for those of long-range diffusion. No solution energy was checked. Sites differ, so in nitrides and carbides a case's mean solution energy has a standard error of about 0.24 eV (34% of its typical size), and its mean barrier one of 0.23 eV (18%). In other hosts those are 0.16 eV (26%) and 0.18 eV (16%)."], "members": [{"member": "amorphous TiN", "r²SCAN": 0.97, "PBEsol": 0.45, "RPBE": 0.98}, {"member": "amorphous VN"}, {"member": "amorphous NbN", "note": "Its record has doubts on 2 of 6 places.", "r²SCAN": 0.09, "PBEsol": -0.23, "RPBE": 0.22}, {"member": "amorphous MoN", "r²SCAN": -0.79, "PBEsol": -0.96, "RPBE": -0.41}, {"member": "amorphous TaN", "r²SCAN": 0.62, "PBEsol": 0.16, "RPBE": 0.74}, {"member": "amorphous WN", "r²SCAN": -0.86, "PBEsol": -1.08, "RPBE": -0.58}]}]}